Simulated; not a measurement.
{"formula": "Y3Sc2Al3O12", "space_group": "Ia-3d", "property": "relaxed structure and ground state", "method": {"name": "r²SCANh", "program": "dft", "in_general": "The crystal is relaxed with density functional theory in a plane-wave PAW code, using r²SCANh, a hybrid of r²SCAN with a tenth of exact exchange, with spin. DFT starts from a learned potential's guess (PET-MAD or PET-OMat) where that lies near the starting structure, and from the starting structure too where the guess goes far. A few collinear magnetic orders are tried wherever a moment survives, and the relaxation keeps the starting symmetry unless such an order lowers it. All this is at 0 K, for perfectly ordered crystals, without zero-point energy, spin–orbit coupling, a Hubbard U or long-range dispersion forces. Here r²SCAN relaxes each crystal first and searches its magnetic orders. r²SCANh then relaxes it again on a coarser k-mesh, and its energy is corrected to the usual mesh by the change that r²SCAN shows between the two. That leaves an error of about 2 meV per atom in an insulator, and up to 20 in a metal. Where both functionals give a crystal no moments and a gap of over 0.15 eV, and r²SCAN shows that the coarser mesh displaces its structure, that is corrected in the same way."}, "values": {"volume_Å3_per_atom": 11.66, "density_g_per_cm3": 4.48, "formation_energy_eV_per_atom": -3.739, "band_gap_eV": 5.88, "least_direct_gap_eV": 5.88, "magnetic_order": "none"}, "structure": {"cell": {"a": 12.309}, "sites": [["Y", "24c", 0.125, 0, 0.25], ["Sc", "16a", 0, 0, 0], ["Al", "24d", 0.375, 0, 0.25], ["O", "96h", 0.0315, 0.0567, 0.6569]], "relaxed_in": "r²SCANh", "starting_structure": "a calculated one from the Materials Project", "before_relaxation": {"space_group": "Ia-3d", "cell": {"a": 12.447}, "sites": [["Y", "24c", 0.125, 0, 0.25], ["Sc", "16a", 0, 0, 0], ["Al", "24d", 0.375, 0, 0.25], ["O", "96h", 0.0313, 0.0565, 0.6568]]}}, "notes_on_the_results": {"notes": ["Relaxed Y₃Sc₂Al₃O₁₂: space group Ia-3d, 80 atoms in the primitive cell, 11.66 Å³ per atom, 4.48 g/cm³", "Neighbours: Y has 8 O (4 at 2.35 and 4 at 2.44 Å). Sc has 6 O at 2.09 Å [ScO₆ octahedron, angles 86 to 94°]. Al has 4 O at 1.77 Å [AlO₄ tetrahedron, angles 99 to 115°]. O has 1 Al at 1.77 Å, 1 Sc at 2.09 Å (Al–O–Sc 126°) and 2 Y at 2.35 and 2.44 Å. The shortest Y–Al distance is 3.08 Å, Y–Sc 3.44 Å, Sc–Al 3.44 Å, Y–Y 3.77 Å and Al–Al 3.77 Å.", "Formation energy: −3.739 eV per atom, from hcp Y (space group P6_3/mmc, ferromagnetic in the lowest state that our search found in r²SCANh, unlike the real metal; the moments lower it by about 75 meV per atom), hcp Sc (space group P6_3/mmc, ferromagnetic in the lowest state that our search found in r²SCANh, unlike the real metal; the moments lower it by about 75 meV per atom), fcc Al (space group Fm-3m) and O₂ molecules.", "Magnetism: no moments.", "r²SCAN had relaxed the crystal to 11.72 Å³ per atom.", "Band gap (r²SCANh): 5.88 eV, direct, at Γ. On this structure r²SCAN's gap is 4.97 eV, and direct."]}, "run_times": {"this_calculation": ["The learned potential PET-MAD, first guess at the structure, which DFT may not use (80 atoms): 20 s on 4 vCPUs (AMD EPYC).", "r²SCAN single point, 3 runs (80 atoms): from 15 s (4×4×4 k-mesh) to 21 s (3×3×3 k-mesh, spin-polarised) on 16 vCPUs (AMD EPYC), summing to 52 s.", "r²SCAN single point (80 atoms, 2×2×2 k-mesh): 22 s on 4 vCPUs (AMD EPYC).", "r²SCAN relaxation (80 atoms, 3×3×3 k-mesh, 5 steps): 21 s on 16 vCPUs (AMD EPYC).", "r²SCANh relaxation (80 atoms, 2×2×2 k-mesh, 5 steps): 66 s on 32 vCPUs (AMD EPYC).", "r²SCAN single point with band energies, 2 runs (80 atoms, 3×3×3 k-mesh): 10 s (bands at 2 k-points) and 14 s (bands at 8 k-points) on 16 vCPUs (AMD EPYC).", "r²SCANh single point (80 atoms, 2×2×2 k-mesh): 21 s on 32 vCPUs (AMD EPYC).", "Together these used 75 vCPU-minutes."]}}